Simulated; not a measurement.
{"material": "amorphous HfO₂ on InP", "family": "amorphous insulators on silicon, germanium and other cubic channels", "design": {"channel": "InP", "host": "Hf", "guest": null, "share": 0.5, "nitrogen": 0}, "what": "one periodic stack of amorphous HfO₂ and InP(001), with two interfaces", "formula": "Hf46In48O104P40", "method": "A stack is periodic, with two abrupt interfaces on InP(001), and has no native oxide, interlayer, hydrogen or fixed charge. Both of the channel's faces end in In. The insulator has just enough extra anions to take the electrons of the faces' cut bonds. The insulator was melted and quenched between the faces by the learned potential PET-MAD, with every mass set to 25 u, under restraints that keep the channel whole, its back bonds free of anions, the anions apart and the film unpolarised. Then r²SCAN relaxed it for up to about eight steps at one k-point, with the channel's inner planes held, and lined up the two sides by the potentials at their atoms. The insulator's edges are medians over 6 cells of the glass alone, which PET-MAD quenched and r²SCAN relaxed. They are from PBE0 with 1/ε∞ of exact exchange, in one snapshot of PET-MAD's zero-point and 300 K vibrations. The channel's edges are HSE06's at r²SCAN's lattice, with the valence edge raised as spin–orbit coupling raises r²SCAN's. The code is our DFT code, but for the channel's lattice and spin–orbit shift and the glass's ε∞, which are VASP's.", "check_against_measurements": {"summary": "This method failed its check, against internal photoemission from one group on 12 channels and photoemission from seven groups on silicon. Between channels, a change in the insulator's conduction edge over the channel's valence edge was 0.68 eV off (root mean square), where 0.5 was allowed and predicting no change gives 0.70. A change of insulator was 0.69 eV off for electrons, against 0.64, and 0.87 for holes, against 0.92. Without silica, both were about twice as far off as predicting no change. Against internal photoemission, the conduction edges of insulators other than silica lay 0.5 eV too low on silicon, on average, and 0.5 eV too high on germanium. Barriers for holes were 0.7 eV too high on average, and Al₂O₃'s and HfO₂'s on silicon 0.9 to 2.3 eV too high. Nine of the alloy channels weren't compared, SiGe among them. The channel's gap, which the barrier for electrons subtracts, is unchecked, as are the density, the permittivity and the bonds.", "properties": {}}, "caveats": ["The potential feels no long-range field, and it sets where the ions near the interface end up, and so the interface's dipole. Melting eight pairs again in r²SCAN moved their mean barriers by up to 0.7 eV, and the standard errors leave that out.", "A stack has a gap if r²SCAN gives it over 0.3 eV at its one k-point. The others are averaged in, and the mean is unsound if they are the majority.", "By our own rule, a cell is partly crystallised if its cations' strongest Bragg peak is over half a perfect crystal's. Glassy ones have 0.15 to 0.4 of it, and some lie between.", "The hybrid's gaps of these glasses can miss those of real films by about 2 eV either way. Silica's is 9.9 eV against a measured 8.9 (Afanas'ev and Stesmans, 2000)."], "this_stack": {"electron_barrier_ev": 2.553, "hole_barrier_ev": 2.349, "r2scan_gap_at_one_k_point_ev": 1.518}, "mean_of_all_stacks": {"electron_barrier_ev": 2.655, "hole_barrier_ev": 2.249, "percent_with_a_gap": 100.0}, "partly_crystallised": false, "strongest_bragg_peak_of_the_cations": 0.194, "mean_atom_of_the_channel_faces": {"bonds_to_insulator_anions": 2.375, "bonds_to_insulator_cations": 0.062, "bonds_along_the_face": 0.0, "share_with_under_four_bonds": 0.0}, "largest_force_left_ev_angstrom": 0.154, "quench_ps": 13.8, "structure_from_learned_potential": {"lattice_angstrom": [[11.81, 0.0, 0.0], [0.0, 11.81, 0.0], [0.0, 0.0, 32.963]], "sites_fractional": [["In", 0.0023, 0.0175, 0.4386], ["In", 0.2479, 0.2327, 0.4424], ["In", 0.9715, 0.4893, 0.4463], ["In", 0.2734, 0.784, 0.4603], ["In", 0.5092, 0.9862, 0.4376], ["In", 0.7657, 0.2505, 0.4523], ["In", 0.4792, 0.4804, 0.4429], ["In", 0.7781, 0.7818, 0.4453], ["P", 0.1159, 0.3704, 0.4063], ["P", 0.3759, 0.1142, 0.3985], ["P", 0.1325, 0.8701, 0.4045], ["P", 0.3573, 0.6275, 0.409], ["P", 0.6261, 0.3676, 0.4036], ["P", 0.8658, 0.1291, 0.3976], ["P", 0.635, 0.8656, 0.3967], ["P", 0.8697, 0.6297, 0.4014], ["In", 0.999, 0.2501, 0.3567], ["In", 0.2442, 0.9928, 0.3566], ["In", 0.0038, 0.7506, 0.3589], ["In", 0.2429, 0.4984, 0.3601], ["In", 0.5011, 0.249, 0.3578], ["In", 0.7501, 0.0001, 0.3545], ["In", 0.4917, 0.74, 0.3591], ["In", 0.7447, 0.4989, 0.3587], ["P", 0.125, 0.125, 0.3135], ["P", 0.375, 0.375, 0.3135], ["P", 0.125, 0.625, 0.3135], ["P", 0.375, 0.875, 0.3135], ["P", 0.625, 0.125, 0.3135], ["P", 0.875, 0.375, 0.3135], ["P", 0.625, 0.625, 0.3135], ["P", 0.875, 0.875, 0.3135], ["In", 0.0, 0.0, 0.2687], ["In", 0.25, 0.25, 0.2687], ["In", 0.0, 0.5, 0.2687], ["In", 0.25, 0.75, 0.2687], ["In", 0.5, 0.0, 0.2687], ["In", 0.75, 0.25, 0.2687], ["In", 0.5, 0.5, 0.2687], ["In", 0.75, 0.75, 0.2687], ["P", 0.125, 0.375, 0.2239], ["P", 0.375, 0.125, 0.2239], ["P", 0.125, 0.875, 0.2239], ["P", 0.375, 0.625, 0.2239], ["P", 0.625, 0.375, 0.2239], ["P", 0.875, 0.125, 0.2239], ["P", 0.625, 0.875, 0.2239], ["P", 0.875, 0.625, 0.2239], ["In", 0.0, 0.25, 0.1791], ["In", 0.25, 0.0, 0.1791], ["In", 0.0, 0.75, 0.1791], ["In", 0.25, 0.5, 0.1791], ["In", 0.5, 0.25, 0.1791], ["In", 0.75, 0.0, 0.1791], ["In", 0.5, 0.75, 0.1791], ["In", 0.75, 0.5, 0.1791], ["P", 0.125, 0.125, 0.1344], ["P", 0.375, 0.375, 0.1344], ["P", 0.125, 0.625, 0.1344], ["P", 0.375, 0.875, 0.1344], ["P", 0.625, 0.125, 0.1344], ["P", 0.875, 0.375, 0.1344], ["P", 0.625, 0.625, 0.1344], ["P", 0.875, 0.875, 0.1344], ["In", 0.0018, 0.9973, 0.0921], ["In", 0.2498, 0.2556, 0.0876], ["In", 0.0007, 0.503, 0.0899], ["In", 0.2528, 0.7455, 0.0901], ["In", 0.5036, 0.0013, 0.0885], ["In", 0.7445, 0.2515, 0.0885], ["In", 0.4997, 0.5005, 0.0881], ["In", 0.7516, 0.7496, 0.0869], ["P", 0.1278, 0.3897, 0.0425], ["P", 0.3891, 0.1394, 0.0427], ["P", 0.1231, 0.87, 0.0486], ["P", 0.3763, 0.6288, 0.042], ["P", 0.6175, 0.3752, 0.0406], ["P", 0.8799, 0.1234, 0.0499], ["P", 0.6202, 0.8756, 0.0405], ["P", 0.8965, 0.6393, 0.0443], ["In", 0.0057, 0.2469, 0.0059], ["In", 0.2527, 0.0027, 0.0126], ["In", 0.0102, 0.7758, 0.9905], ["In", 0.2385, 0.5276, 0.9938], ["In", 0.4681, 0.2863, 0.9896], ["In", 0.7574, 0.0053, 0.0031], ["In", 0.4802, 0.7664, 0.9951], ["In", 0.7775, 0.4931, 0.0093], ["Hf", 0.3065, 0.7775, 0.8299], ["Hf", 0.1646, 0.7855, 0.5726], ["Hf", 0.7035, 0.4924, 0.5105], ["O", 0.5446, 0.1372, 0.8362], ["Hf", 0.368, 0.5542, 0.7438], ["O", 0.1908, 0.7311, 0.8802], ["O", 0.9001, 0.8971, 0.4691], ["O", 0.3276, 0.3878, 0.9693], ["O", 0.1701, 0.4689, 0.9159], ["O", 0.7156, 0.8111, 0.5041], ["Hf", 0.0911, 0.6154, 0.9058], ["O", 0.9485, 0.1787, 0.9451], ["Hf", 0.8449, 0.8254, 0.9162], ["O", 0.1019, 0.0152, 0.7251], ["O", 0.8115, 0.4272, 0.4704], ["O", 0.112, 0.8421, 0.6269], ["O", 0.1444, 0.3646, 0.6239], ["Hf", 0.6224, 0.0719, 0.7799], ["O", 0.5371, 0.775, 0.6329], ["Hf", 0.7955, 0.254, 0.9432], ["O", 0.4602, 0.2712, 0.9242], ["O", 0.0303, 0.5805, 0.8485], ["O", 0.971, 0.6122, 0.7714], ["O", 0.229, 0.9315, 0.8164], ["O", 0.3042, 0.9064, 0.6841], ["Hf", 0.0572, 0.5055, 0.6321], ["O", 0.9185, 0.2089, 0.4821], ["O", 0.3424, 0.8782, 0.9742], ["O", 0.2968, 0.7413, 0.6121], ["Hf", 0.4285, 0.2869, 0.7206], ["O", 0.5255, 0.8934, 0.5545], ["O", 0.4457, 0.8441, 0.4704], ["O", 0.8436, 0.7164, 0.6957], ["Hf", 0.6579, 0.2717, 0.5733], ["Hf", 0.5313, 0.8238, 0.8943], ["O", 0.9172, 0.5574, 0.6014], ["O", 0.1995, 0.5333, 0.7468], ["O", 0.5707, 0.9225, 0.7629], ["O", 0.2633, 0.9549, 0.5688], ["O", 0.6043, 0.6533, 0.562], ["O", 0.8084, 0.9765, 0.8895], ["Hf", 0.4571, 0.5222, 0.8353], ["O", 0.5449, 0.3345, 0.6088], ["Hf", 0.4176, 0.0358, 0.5666], ["O", 0.3178, 0.2025, 0.6898], ["O", 0.086, 0.7999, 0.7076], ["O", 0.1426, 0.1255, 0.9872], ["Hf", 0.5451, 0.752, 0.5125], ["O", 0.6019, 0.8913, 0.8406], ["O", 0.1496, 0.0934, 0.4654], ["O", 0.1465, 0.1901, 0.5456], ["O", 0.781, 0.963, 0.5731], ["O", 0.3611, 0.0988, 0.5105], ["O", 0.183, 0.8492, 0.5095], ["O", 0.049, 0.5964, 0.4852], ["O", 0.7091, 0.1585, 0.6258], ["Hf", 0.4928, 0.2131, 0.4968], ["O", 0.7607, 0.0524, 0.816], ["O", 0.0163, 0.0437, 0.8765], ["O", 0.4777, 0.0258, 0.6999], ["Hf", 0.8538, 0.0912, 0.6061], ["Hf", 0.543, 0.4451, 0.6513], ["O", 0.4332, 0.4544, 0.6995], ["O", 0.1261, 0.6151, 0.5784], ["O", 0.958, 0.6968, 0.9325], ["O", 0.9934, 0.1874, 0.5997], ["Hf", 0.176, 0.0715, 0.8465], ["O", 0.579, 0.7495, 0.7197], ["Hf", 0.4238, 0.257, 0.8152], ["Hf", 0.9089, 0.9747, 0.8336], ["O", 0.7344, 0.7085, 0.7958], ["O", 0.6185, 0.3311, 0.511], ["Hf", 0.6922, 0.7462, 0.6748], ["Hf", 0.0859, 0.0785, 0.932], ["Hf", 0.5807, 0.7661, 0.7958], ["O", 0.7064, 0.2092, 0.89], ["O", 0.2997, 0.5937, 0.8192], ["O", 0.3977, 0.6976, 0.536], ["O", 0.5102, 0.7049, 0.9378], ["O", 0.2242, 0.9998, 0.9012], ["Hf", 0.8828, 0.8839, 0.5299], ["Hf", 0.4478, 0.6748, 0.5944], ["Hf", 0.6585, 0.0474, 0.8736], ["Hf", 0.3451, 0.0632, 0.6594], ["O", 0.6993, 0.111, 0.7288], ["O", 0.943, 0.8673, 0.786], ["Hf", 0.2797, 0.3395, 0.9114], ["O", 0.7141, 0.44, 0.5699], ["O", 0.961, 0.5013, 0.6811], ["Hf", 0.2404, 0.845, 0.9268], ["Hf", 0.6727, 0.5879, 0.9146], ["O", 0.8597, 0.8857, 0.9729], ["Hf", 0.6238, 0.0963, 0.6776], ["O", 0.5567, 0.3729, 0.8301], ["O", 0.5008, 0.0189, 0.622], ["O", 0.8141, 0.2092, 0.5578], ["O", 0.3989, 0.804, 0.7775], ["O", 0.0902, 0.905, 0.9491], ["Hf", 0.9859, 0.6434, 0.7111], ["O", 0.5602, 0.2694, 0.6838], ["Hf", 0.2294, 0.7524, 0.6689], ["O", 0.9136, 0.8065, 0.8586], ["Hf", 0.7543, 0.6003, 0.5943], ["O", 0.7032, 0.1509, 0.9732], ["Hf", 0.1648, 0.208, 0.6075], ["O", 0.1316, 0.6172, 0.6676], ["O", 0.3835, 0.3832, 0.7722], ["O", 0.8175, 0.6055, 0.5317], ["O", 0.5036, 0.589, 0.7797], ["Hf", 0.4468, 0.8563, 0.722], ["O", 0.7498, 0.7632, 0.6136], ["O", 0.4922, 0.1858, 0.7636], ["O", 0.6986, 0.7601, 0.9034], ["O", 0.3565, 0.3816, 0.859], ["O", 0.79, 0.5819, 0.8684], ["O", 0.9926, 0.4086, 0.5384], ["O", 0.5976, 0.1295, 0.4621], ["O", 0.6797, 0.9285, 0.6636], ["O", 0.7136, 0.6063, 0.9698], ["Hf", 0.1313, 0.5905, 0.7975], ["Hf", 0.0625, 0.9589, 0.672], ["Hf", 0.097, 0.9092, 0.7707], ["O", 0.5451, 0.154, 0.5515], ["O", 0.0484, 0.0489, 0.8043], ["O", 0.5855, 0.59, 0.4814], ["O", 0.163, 0.7486, 0.7902], ["O", 0.6672, 0.5693, 0.6489], ["O", 0.9164, 0.0104, 0.6528], ["Hf", 0.1722, 0.0277, 0.5217], ["O", 0.1779, 0.2095, 0.9011], ["O", 0.2814, 0.1778, 0.8211], ["Hf", 0.973, 0.2457, 0.5368], ["O", 0.355, 0.6963, 0.7064], ["O", 0.3322, 0.1512, 0.6036], ["Hf", 0.6317, 0.8961, 0.6046], ["O", 0.3914, 0.3305, 0.4684], ["O", 0.3666, 0.8507, 0.8817], ["Hf", 0.8712, 0.6669, 0.8266], ["O", 0.5711, 0.9735, 0.9163], ["O", 0.4332, 0.5304, 0.6199], ["O", 0.1724, 0.6744, 0.9608], ["O", 0.0032, 0.0071, 0.5352], ["Hf", 0.9923, 0.5819, 0.5405], ["O", 0.989, 0.7698, 0.5503], ["O", 0.1676, 0.0728, 0.6461], ["O", 0.4896, 0.699, 0.8455], ["O", 0.8715, 0.3617, 0.9833], ["O", 0.535, 0.5074, 0.8904], ["Hf", 0.5838, 0.3342, 0.8895], ["O", 0.7016, 0.4023, 0.9256]]}, "structure_after_r2scan": {"lattice_angstrom": [[11.81, 0.0, 0.0], [0.0, 11.81, 0.0], [0.0, 0.0, 32.963]], "sites_fractional": [["In", 0.9917, 0.0261, 0.4466], ["In", 0.2488, 0.2241, 0.4449], ["In", 0.9714, 0.4777, 0.4451], ["In", 0.2712, 0.7729, 0.459], ["In", 0.505, 0.9724, 0.4392], ["In", 0.7658, 0.2301, 0.4531], ["In", 0.4771, 0.4672, 0.4455], ["In", 0.778, 0.7736, 0.4463], ["P", 0.1193, 0.3617, 0.4067], ["P", 0.376, 0.1072, 0.3999], ["P", 0.1262, 0.8733, 0.4083], ["P", 0.3596, 0.6182, 0.41], ["P", 0.6259, 0.3597, 0.4053], ["P", 0.8659, 0.1233, 0.3965], ["P", 0.6349, 0.8581, 0.3976], ["P", 0.8704, 0.623, 0.4022], ["In", 0.9984, 0.2478, 0.3565], ["In", 0.2396, 0.9889, 0.3577], ["In", 0.0045, 0.751, 0.3601], ["In", 0.2423, 0.4954, 0.36], ["In", 0.4989, 0.2456, 0.3584], ["In", 0.7453, 0.9954, 0.3546], ["In", 0.4898, 0.7361, 0.359], ["In", 0.7412, 0.4947, 0.3592], ["P", 0.125, 0.125, 0.3135], ["P", 0.375, 0.375, 0.3135], ["P", 0.125, 0.625, 0.3135], ["P", 0.375, 0.875, 0.3135], ["P", 0.625, 0.125, 0.3135], ["P", 0.875, 0.375, 0.3135], ["P", 0.625, 0.625, 0.3135], ["P", 0.875, 0.875, 0.3135], ["In", 0.0, 0.0, 0.2687], ["In", 0.25, 0.25, 0.2687], ["In", 0.0, 0.5, 0.2687], ["In", 0.25, 0.75, 0.2687], ["In", 0.5, 0.0, 0.2687], ["In", 0.75, 0.25, 0.2687], ["In", 0.5, 0.5, 0.2687], ["In", 0.75, 0.75, 0.2687], ["P", 0.125, 0.375, 0.2239], ["P", 0.375, 0.125, 0.2239], ["P", 0.125, 0.875, 0.2239], ["P", 0.375, 0.625, 0.2239], ["P", 0.625, 0.375, 0.2239], ["P", 0.875, 0.125, 0.2239], ["P", 0.625, 0.875, 0.2239], ["P", 0.875, 0.625, 0.2239], ["In", 0.0, 0.25, 0.1791], ["In", 0.25, 0.0, 0.1791], ["In", 0.0, 0.75, 0.1791], ["In", 0.25, 0.5, 0.1791], ["In", 0.5, 0.25, 0.1791], ["In", 0.75, 0.0, 0.1791], ["In", 0.5, 0.75, 0.1791], ["In", 0.75, 0.5, 0.1791], ["P", 0.125, 0.125, 0.1344], ["P", 0.375, 0.375, 0.1344], ["P", 0.125, 0.625, 0.1344], ["P", 0.375, 0.875, 0.1344], ["P", 0.625, 0.125, 0.1344], ["P", 0.875, 0.375, 0.1344], ["P", 0.625, 0.625, 0.1344], ["P", 0.875, 0.875, 0.1344], ["In", 0.9981, 0.0005, 0.0927], ["In", 0.2469, 0.26, 0.0878], ["In", 0.9979, 0.5047, 0.0895], ["In", 0.2527, 0.745, 0.0908], ["In", 0.5029, 0.0019, 0.0889], ["In", 0.7433, 0.2547, 0.0877], ["In", 0.4995, 0.5032, 0.0876], ["In", 0.7513, 0.7488, 0.0869], ["P", 0.1274, 0.3937, 0.0424], ["P", 0.3906, 0.1452, 0.0461], ["P", 0.1214, 0.8714, 0.0519], ["P", 0.3766, 0.6335, 0.0423], ["P", 0.6282, 0.3894, 0.0395], ["P", 0.8763, 0.1233, 0.0499], ["P", 0.6198, 0.8753, 0.0409], ["P", 0.9005, 0.6476, 0.0439], ["In", 0.0062, 0.2473, 0.0072], ["In", 0.2464, 0.0119, 0.0184], ["In", 0.0293, 0.7851, 0.989], ["In", 0.2412, 0.5321, 0.9933], ["In", 0.4798, 0.2871, 0.9951], ["In", 0.761, 0.9982, 0.0023], ["In", 0.4613, 0.79, 0.9974], ["In", 0.7907, 0.5061, 0.0039], ["Hf", 0.3108, 0.7627, 0.8276], ["Hf", 0.168, 0.7602, 0.5737], ["Hf", 0.7065, 0.4655, 0.5107], ["O", 0.5288, 0.153, 0.8585], ["Hf", 0.3731, 0.5174, 0.741], ["O", 0.2017, 0.7345, 0.8816], ["O", 0.8973, 0.8889, 0.4714], ["O", 0.3386, 0.3887, 0.9775], ["O", 0.1891, 0.4791, 0.9246], ["O", 0.7188, 0.7874, 0.506], ["Hf", 0.1047, 0.6199, 0.9075], ["O", 0.9493, 0.169, 0.9468], ["Hf", 0.8267, 0.7844, 0.9226], ["O", 0.0879, 0.9863, 0.7273], ["O", 0.8192, 0.4013, 0.4719], ["O", 0.1157, 0.8162, 0.6279], ["O", 0.1505, 0.3376, 0.6274], ["Hf", 0.6259, 0.0237, 0.7844], ["O", 0.5344, 0.7467, 0.6375], ["Hf", 0.7994, 0.2442, 0.9454], ["O", 0.467, 0.2744, 0.9311], ["O", 0.0431, 0.5765, 0.8513], ["O", 0.9803, 0.5849, 0.7726], ["O", 0.2265, 0.912, 0.8106], ["O", 0.3093, 0.8778, 0.6847], ["Hf", 0.0597, 0.4768, 0.6333], ["O", 0.9195, 0.1707, 0.485], ["O", 0.3377, 0.9076, 0.9795], ["O", 0.2984, 0.711, 0.6133], ["Hf", 0.4461, 0.246, 0.7266], ["O", 0.5291, 0.871, 0.5572], ["O", 0.4464, 0.8284, 0.473], ["O", 0.8496, 0.6843, 0.7006], ["Hf", 0.6627, 0.2451, 0.5746], ["Hf", 0.5272, 0.8139, 0.8905], ["O", 0.9184, 0.5306, 0.6034], ["O", 0.2083, 0.5047, 0.7491], ["O", 0.5847, 0.8786, 0.7595], ["O", 0.2679, 0.9329, 0.5717], ["O", 0.6089, 0.6457, 0.5664], ["O", 0.8024, 0.9478, 0.8955], ["Hf", 0.4557, 0.5046, 0.8384], ["O", 0.5571, 0.2943, 0.6152], ["Hf", 0.4235, 0.0119, 0.5694], ["O", 0.3301, 0.1721, 0.6954], ["O", 0.0884, 0.7718, 0.7089], ["O", 0.1287, 0.1189, 0.9923], ["Hf", 0.5452, 0.7334, 0.5144], ["O", 0.5878, 0.9131, 0.8388], ["O", 0.1528, 0.0861, 0.4696], ["O", 0.153, 0.1659, 0.5492], ["O", 0.7849, 0.9308, 0.576], ["O", 0.364, 0.0743, 0.5128], ["O", 0.188, 0.8292, 0.5114], ["O", 0.0509, 0.5713, 0.4875], ["O", 0.7164, 0.1237, 0.6285], ["Hf", 0.4929, 0.1928, 0.4985], ["O", 0.7639, 0.0347, 0.8217], ["O", 0.0178, 0.0373, 0.8784], ["O", 0.484, 0.9987, 0.7025], ["Hf", 0.8592, 0.0621, 0.6068], ["Hf", 0.5534, 0.4139, 0.6537], ["O", 0.4438, 0.4124, 0.7006], ["O", 0.1276, 0.5892, 0.58], ["O", 0.9719, 0.6921, 0.9355], ["O", 0.9987, 0.1611, 0.602], ["Hf", 0.1725, 0.0433, 0.8435], ["O", 0.5816, 0.7006, 0.7219], ["Hf", 0.4171, 0.2367, 0.8212], ["Hf", 0.905, 0.9491, 0.842], ["O", 0.7354, 0.6864, 0.7989], ["O", 0.6241, 0.3053, 0.5125], ["Hf", 0.7003, 0.7105, 0.6781], ["Hf", 0.0946, 0.0768, 0.9335], ["Hf", 0.5799, 0.7226, 0.7888], ["O", 0.7202, 0.1955, 0.8923], ["O", 0.2977, 0.5757, 0.8265], ["O", 0.4022, 0.6732, 0.5386], ["O", 0.4324, 0.7496, 0.9368], ["O", 0.2305, 0.0017, 0.8989], ["Hf", 0.8864, 0.8607, 0.5315], ["Hf", 0.4511, 0.6461, 0.5967], ["Hf", 0.6604, 0.0347, 0.8791], ["Hf", 0.3513, 0.0372, 0.6621], ["O", 0.7065, 0.0639, 0.7342], ["O", 0.9387, 0.8228, 0.7944], ["Hf", 0.2926, 0.3403, 0.9198], ["O", 0.7061, 0.4179, 0.5714], ["O", 0.9661, 0.4694, 0.6827], ["Hf", 0.2672, 0.8472, 0.9263], ["Hf", 0.7014, 0.5521, 0.9047], ["O", 0.8581, 0.8704, 0.9741], ["Hf", 0.6358, 0.0626, 0.6817], ["O", 0.5532, 0.3605, 0.8308], ["O", 0.5064, 0.9902, 0.6246], ["O", 0.8196, 0.1857, 0.5605], ["O", 0.3985, 0.7828, 0.7729], ["O", 0.1117, 0.9068, 0.9508], ["Hf", 0.9942, 0.6112, 0.7123], ["O", 0.5793, 0.2316, 0.6911], ["Hf", 0.2313, 0.7251, 0.6698], ["O", 0.9058, 0.7837, 0.8665], ["Hf", 0.7567, 0.5747, 0.5955], ["O", 0.7006, 0.1478, 0.9763], ["Hf", 0.1697, 0.1819, 0.6106], ["O", 0.1343, 0.5888, 0.6686], ["O", 0.3876, 0.351, 0.7729], ["O", 0.8187, 0.5769, 0.5336], ["O", 0.4989, 0.5603, 0.78], ["Hf", 0.4555, 0.8237, 0.7183], ["O", 0.7555, 0.7336, 0.6185], ["O", 0.4992, 0.1458, 0.7747], ["O", 0.6758, 0.7275, 0.8981], ["O", 0.3589, 0.3661, 0.8632], ["O", 0.8128, 0.5563, 0.8624], ["O", 0.9971, 0.3799, 0.542], ["O", 0.5989, 0.1122, 0.4639], ["O", 0.6797, 0.8911, 0.6679], ["O", 0.7621, 0.6178, 0.9553], ["Hf", 0.1406, 0.5632, 0.8003], ["Hf", 0.0644, 0.9332, 0.673], ["Hf", 0.087, 0.8769, 0.7718], ["O", 0.5454, 0.1335, 0.5534], ["O", 0.0357, 0.0122, 0.8057], ["O", 0.5854, 0.5667, 0.486], ["O", 0.1652, 0.7217, 0.7908], ["O", 0.6765, 0.5388, 0.6516], ["O", 0.9177, 0.9824, 0.6542], ["Hf", 0.181, 0.0062, 0.5233], ["O", 0.188, 0.2172, 0.9166], ["O", 0.268, 0.1656, 0.8242], ["Hf", 0.9802, 0.2171, 0.5394], ["O", 0.3592, 0.6615, 0.7042], ["O", 0.338, 0.1262, 0.6074], ["Hf", 0.6342, 0.8627, 0.6079], ["O", 0.3932, 0.3163, 0.4727], ["O", 0.3703, 0.8609, 0.8724], ["Hf", 0.8886, 0.6618, 0.8228], ["O", 0.58, 0.949, 0.9208], ["O", 0.4476, 0.4979, 0.6206], ["O", 0.1835, 0.6858, 0.963], ["O", 0.0079, 0.9844, 0.5386], ["Hf", 0.9943, 0.5554, 0.5423], ["O", 0.9921, 0.7439, 0.5511], ["O", 0.1723, 0.0496, 0.6505], ["O", 0.4878, 0.6891, 0.8421], ["O", 0.8729, 0.3609, 0.9835], ["O", 0.5426, 0.4993, 0.8906], ["Hf", 0.584, 0.3069, 0.8888], ["O", 0.7065, 0.3869, 0.925]]}, "definitions": "The barrier for holes is the channel's valence edge less the insulator's, and that for electrons is the insulator's conduction edge less the channel's. By our own rule, the glass's valence edge passes over one filled level for every 20 anions, which in oxides usually puts it 0.2 to 0.7 eV under the highest, and with nitrogen can put it further. Its conduction edge passes over up to as many empty levels that are spread over fewer than ten atoms.", "run_times": ["r²SCAN and HSE06 on the channel's crystal in our DFT code (8 atoms): 28 s on 16 vCPUs (AMD EPYC).", "melt, quench and vibrations of the glass with PET-MAD, 6 runs (99 atoms): 858 to 1,550 s each on 4 vCPUs (AMD EPYC, Intel Xeon).", "r²SCAN relaxation of the glass in our DFT code, 6 runs (99 atoms): 121 to 575 s each on 16 vCPUs (AMD EPYC, Intel Xeon).", "levels of the glass in our DFT code, once with HSE06 and twice with dielectric-dependent PBE0, 6 runs (99 atoms): 457 to 883 s each on 16 vCPUs (AMD EPYC, Intel Xeon).", "melt and quench of the insulator on the channel with PET-MAD, 10 runs (238 atoms): 680 to 1,506 s each on 16 vCPUs (AMD EPYC, Intel Xeon).", "r²SCAN relaxation of the stack in our DFT code, 10 runs (238 atoms): 224 to 832 s each on 16 vCPUs (AMD EPYC, Intel Xeon)."]}